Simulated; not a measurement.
{"formula": "Y2Pd3", "space_group": "Cmce", "property": "optical response and colour of a metal", "method": {"name": "r²SCAN", "program": "dft", "known_error": "In our tests on 21 metals, its reflectance near 633 nm missed the measured one by 4 percentage points in the median, but by 19 to 28 in copper, TiN and AuAl₂, and in an earlier test by 38 in VN."}, "notes": ["The spectrum is that of independent particles, without local fields or spin–orbit coupling. The free electrons' damping isn't calculated, but taken as 0.1 eV. The transitions between bands are smeared by 0.1 eV, and their lifetimes, which would smooth peaks and dips, are left out.", "A reflectance is a flat surface's at normal incidence, and the colour is that of its mirror reflection in daylight. They and ε are means over polarisations. The film is free-standing and has that mean ε, and the sunlight is AM1.5G. The sphere is far smaller than the wavelength, and a value for a range is a mean over photon energy. The dip is the lowest clear local minimum from 390 to 750 nm, and its place is only rough.", "The lowest plasmon is taken as the first energy at which ε₁ rises through zero with an ε₂ under 2, or under 5 if that zero is sharp. The strongest peak of energy loss can lie far higher. Over 8 eV ε₁ often grazes zero, so the plasmon can be many eV wide, and another zero could have counted. Its energy hasn't been tested against measurement."], "structure": {"cell": {"a": 5.537, "b": 9.011, "c": 8.284}, "sites": [["Y", "8f", 0, 0.1583, 0.4033], ["Pd", "4a", 0, 0, 0], ["Pd", "8e", 0.25, 0.3946, 0.25]], "relaxed_in": "r²SCAN", "starting_structure": "a guess, made by putting other elements into a structure that a learned potential had relaxed, and scaling its cell"}, "values": {"unscreened_plasma_energy_of_free_electrons_eV": 3.18, "least_unscreened_plasma_energy_over_polarisations_eV": 2.92, "polarisation_of_plasmon_and_onset": "along a", "lowest_plasmon_eV": 8.77, "interband_onset_eV": null, "reflectance_percent": {"450 nm": 51, "550 nm": 47, "633 nm": 47, "650 nm": 48}, "permittivity_at_633_nm": {"ε1": 1.6, "ε2": 15}, "dip_in_reflectance": {"wavelength_nm": 610, "reflectance_percent": 46}, "interband_ε2": {"0.5 eV": 61, "0.75 eV": 45, "1 eV": 34, "1.25 eV": 22, "1.5 eV": 18, "2 eV": 15, "3 eV": 13, "5 eV": 7.7}, "colour_CIELAB": {"L*": 75, "a*": 0, "b*": -3, "C*": 3}, "sunlight_absorbed_by_an_opaque_piece_percent": 45, "daylight_through_a_10_nm_film_percent": 28, "width_of_hyperbolic_range_eV": 0.0, "absorption_of_a_small_sphere_in_water_um2_per_um3": {"400 to 700 nm": 16, "700 to 1350 nm": 6.9}, "mean_interband_ε2_from_800_to_2500_nm": 34}, "ground_state": {"method": "r²SCAN", "program": "dft", "energy_above_hull_meV_per_atom": 110, "magnetic_order": "none"}, "notes_on_the_results": {"notes": ["The free electrons' plasma energy is 3.18 eV (3.4 along a, 2.9 along b and 3.2 along c). The plasmon is given for light polarised along a, where the crystal conducts best. That polarisation's ε₁ first rises through zero at 1.52 eV, but with an ε₂ of 20 that is too damped to count as a plasmon. The lowest zero that is sharp, or has little loss, is the plasmon at 8.77 eV.", "For light polarised along a, the ε₂ of the transitions between bands is already over 1 at 0.3 eV, the lowest energy that is looked at, so no onset is given. A clear window, in which it stays under 1 just above the plasmon, is looked for only where the plasmon lies under 5 eV.", "At 633 nm, by axis, ε is −0.29 + 20i along a, 5.6 + 12i along b and −0.67 + 14i along c. Depending on the polarisation, it reflects 54% along a, 39% along b and 48% along c, a contrast of 14 points by the unrounded values.", "The absorption of a small sphere of it in water has no strong, clear peak between 0.5 and 5 eV, but rises to 70 μm² per μm³ by 5 eV. The sphere's plasmon needs ε₁ near −3.5 and a small ε₂.", "From 2.32 eV to 3.32 eV, ε₁ is negative for one polarisation and positive for another, and that is the widest of several such stretches. But to count as hyperbolic it has to be larger in size than ε₂ in both, and no such range is 0.05 eV wide. Within that stretch it comes nearest at 3.00 eV, where ε is −4.5 + 13i along a, 3.2 + 14i along b and −3.3 + 12i along c.", "The remaining notes are on the crystal's structure and ground state.", "Another structure of this formula, one from Alexandria in space group Immm, lies 60 meV per atom below the crystal."]}, "run_times": {"this_property": ["r²SCAN single point with independent-particle optics (10 atoms, 288 k-points, 110 empty bands): 26 min on 4 vCPUs (AMD EPYC)."]}}